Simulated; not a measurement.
{"formula": "K2CN2", "space_group": "C2/m", "property": "Seebeck coefficient against doping and temperature", "of": {"carriers": "holes"}, "method": {"name": "Boltzmann equation at a constant relaxation time, on HSE06's bands with spin–orbit coupling, as our own script fitted them to its levels and r²SCAN's", "program": "The DFT code and BoltzTraP2 26.3.1", "known_error": "In our only tests with gaps over 1 eV in r²SCAN, on three oxides and TiCoSb, whose gaps reach 2.2 eV, it fell short of all 14 measured coefficients, typically by a third."}, "notes": ["BoltzTraP2 interpolated the bands from 400 k-points that symmetry leaves distinct, and misses further points near the edges by about 1 meV.", "Each mass is that of one parabolic band with as many holes and the same conductivity or Seebeck coefficient.", "While one sign of carrier conducts, the coefficient depends on how the relaxation time changes with energy, and not on its length. The second set of values has scattering in proportion to the density of states, which in doped crystals missed measurements by more, nearly always falling short, and sometimes had the wrong sign.", "Doping only moves the Fermi level in the static crystal's bands, which is crude at 10²¹ per cm³. Phonon drag and polarons are left out, and whether the crystal can be so doped or so heated isn't calculated.", "The remaining notes are on the crystal's structure and ground state.", "The gap in r²SCAN is typically 20 to 30% too narrow, by our tests."], "caution": "Some of these results are doubtful; see the notes after them.", "values": {"net_doping_per_cm3": [1e+18, 1e+19, 1e+20, 1e+21], "seebeck_coefficient_microvolt_per_K": {"300 K": [746, 548, 351, 160], "600 K": [820, 622, 424, 228], "900 K": [861, 662, 464, 267]}, "seebeck_coefficient_with_scattering_by_density_of_states_microvolt_per_K": {"300 K": [701, 503, 307, 124], "600 K": [775, 577, 379, 183], "900 K": [821, 622, 424, 228]}, "seebeck_coefficient_by_axis_microvolt_per_K": {"best conducting": {"300 K": [748, 550, 352, 160], "600 K": [812, 613, 415, 218], "900 K": [845, 646, 448, 250]}, "second": {"300 K": [731, 533, 336, 152], "600 K": [876, 678, 481, 296], "900 K": [937, 739, 541, 345]}, "third": {"300 K": [754, 556, 365, 219], "600 K": [891, 693, 495, 301], "900 K": [934, 735, 537, 339]}}, "conductivity_over_relaxation_time_1e18_per_ohm_m_s": {"300 K": [0.0075, 0.075, 0.74, 7.1], "600 K": [0.0058, 0.058, 0.58, 5.5], "900 K": [0.0045, 0.045, 0.45, 4.3]}, "conductivity_over_relaxation_time_by_axis_1e18_per_ohm_m_s": {"best conducting": {"300 K": [0.02, 0.2, 2.0, 19], "600 K": [0.015, 0.15, 1.5, 14], "900 K": [0.011, 0.11, 1.1, 11]}, "second": {"300 K": [0.002, 0.02, 0.2, 1.8], "600 K": [0.0018, 0.018, 0.18, 1.8], "900 K": [0.0019, 0.019, 0.19, 1.9]}, "third": {"300 K": [0.00034, 0.0034, 0.033, 0.31], "600 K": [0.00039, 0.0039, 0.039, 0.41], "900 K": [0.00043, 0.0043, 0.043, 0.43]}}, "fermi_level_below_the_valence_band_top_eV": {"300 K": [-0.16, -0.1, -0.04, 0.03], "600 K": [-0.38, -0.26, -0.14, -0.02], "900 K": [-0.63, -0.45, -0.27, -0.08]}, "conductivity_mass_in_electron_masses": {"300 K": [3.8, 3.8, 3.8, 4.0], "600 K": [4.8, 4.8, 4.8, 5.1], "900 K": [6.3, 6.3, 6.3, 6.6]}, "seebeck_mass_in_electron_masses": {"300 K": [7.1, 7.1, 7.1, 6.7], "600 K": [6.3, 6.3, 6.3, 6.1], "900 K": [5.7, 5.7, 5.7, 5.6]}, "highest_power_factor_over_relaxation_time_1e10_W_per_m_K2_s": {"300 K": 18, "600 K": 29, "900 K": 31}, "doping_at_that_power_factor_per_cm3": {"300 K": 9e+20, "600 K": 1e+21, "900 K": 1e+21}, "seebeck_coefficient_at_that_power_factor_microvolt_per_K": {"300 K": 166, "600 K": 228, "900 K": 267}, "gap_of_these_bands_eV": 4.61}, "structure": {"cell": {"a": 5.784, "b": 5.686, "c": 5.74, "beta": 108.41}, "sites": [["K", "4i", 0.3239, 0, 0.7127], ["C", "2a", 0, 0, 0], ["N", "4i", 0.1606, 0, 0.2021]], "relaxed_in": "r²SCAN", "starting_structure": "a calculated one from the Materials Project"}, "ground_state": {"method": "r²SCAN", "program": "dft", "energy_above_hull_meV_per_atom": 0, "magnetic_order": "none"}, "notes_on_the_results": {"notes": ["The bands are r²SCAN's, corrected by a fit to HSE06's own levels at 72 k-points. Near the edges the fit misses a point that is left out of it by about 2 meV, on average.", "The bands have a gap of 4.61 eV, against a gap of 3.87 eV in r²SCAN with spin–orbit coupling.", "Within 0.3 eV of their top, the valence bands have maxima at Γ (one valley), at Γ (one valley, 0.14 eV lower) and at the zone-boundary point k = (0, 1, 0) (one valley, 0.25 eV lower). Here k is in the reciprocal axes of the conventional cell. Valleys with a barrier of under 15 meV between them count as one.", "The values without an axis are for grains of all orientations side by side. In so low a symmetry the axes are the conductivity's principal ones, which are found anew at each doping and temperature. It can conduct under 5% as well along the third as it does at best, so the coefficient there is of little use.", "The highest power factor is sought among the dopings of 10¹⁷ to 10²¹ per cm³ that give the coefficient the carriers' own sign, and leave the Fermi level within 0.5 eV of the gap. At 600 and 900 K it is still rising at one of those limits.", "The remaining notes are on the crystal's structure and ground state.", "Learned potentials relaxed some other structures of this formula and put them higher, and DFT didn't calculate them, so one may still be lower."]}, "run_times": {"this_property": ["r²SCAN+SOC single point with band energies, 2 runs (5 atoms, 96 k-points): 5 s (bands at 138 k-points) and 7 s (bands at 262 k-points) on 16 vCPUs (AMD EPYC).", "r²SCAN+SOC single point with band energies, 3 runs (5 atoms, 96 k-points): from 8 s (bands at 4 k-points) to 15 s (bands at 32 k-points) on 4 vCPUs, summing to 36 s.", "Gaussian-process model of a hybrid's correction to the bands, 3 runs: 1 to 2 s each on 4 vCPUs (AMD EPYC), summing to 5 s.", "HSE06+SOC single point with band energies, 2 runs (5 atoms, 75 k-points, light settings): 16 s (bands at 28 k-points) and 17 s (bands at 20 k-points) on 16 vCPUs (AMD EPYC).", "BoltzTraP2, band interpolation and Boltzmann transport (5 atoms, 3 bands, 400 irreducible k-points): 8 s on 4 vCPUs (AMD EPYC).", "BoltzTraP2, band interpolation and search for valleys (5 atoms, 3 bands, 400 irreducible k-points): 7 s on 4 vCPUs (AMD EPYC).", "Together these used 16 vCPU-minutes."]}}